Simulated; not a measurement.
{"formula": "Na4MgH6", "space_group": "Cc", "property": "Bader charges", "method": {"name": "r²SCAN, with Bader's analysis of the density", "program": "our DFT code", "known_error": "In our tests on over 100 crystals, our DFT code's and VASP's mean charges of an element differed by 0.01 e in the median, and by about 0.3 e at most, in perchlorates, where our DFT code's match a calculation with all the electrons."}, "notes": ["A Bader charge is not an oxidation state: in a salt it's usually smaller, and in an alloy it also counts how the atoms share the space.", "Our own script averages the atoms' charges, and gives any maximum of the density on a bond between two like atoms of a non-metal or metalloid to those atoms.", "The remaining notes are on the crystal's structure and ground state.", "The gap in r²SCAN is typically 20 to 30% too narrow, by our tests."], "values": {"mean_charges_e": {"Na": 0.84, "Mg": 1.64, "H": -0.83}, "mean_basin_volumes_Å3": {"Na": 10.5, "Mg": 6.7, "H": 18.5}}, "structure": {"cell": {"a": 9.733, "b": 5.818, "c": 11.854, "beta": 108.28}, "sites": [["Na", "4a", 0, 0.171, 0], ["Na", "4a", 0.1041, 0.2528, 0.2784], ["Na", "4a", 0.3078, 0.1944, 0.8515], ["Na", "4a", 0.3926, 0.2659, 0.1728], ["Mg", "4a", 0.16, 0.3331, 0.576], ["H", "4a", 0.0322, 0.4826, 0.124], ["H", "4a", 0.0517, 0.1816, 0.438], ["H", "4a", 0.1103, 0.0711, 0.6684], ["H", "4a", 0.2194, 0.3893, 0.9878], ["H", "4a", 0.345, 0.344, 0.6858], ["H", "4a", 0.3469, 0.1845, 0.3409]], "relaxed_in": "r²SCAN", "starting_structure": "a calculated one from the Alexandria database"}, "ground_state": {"method": "r²SCAN", "program": "our DFT code", "energy_above_hull_meV_per_atom": 65, "magnetic_order": "none"}, "run_times": {"this_property": ["Our DFT code, r²SCAN single point with Bader charges (22 atoms, 144 k-points): 5 s on 16 vCPUs (AMD EPYC)."]}}